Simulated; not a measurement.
{"formula": "AuSnTe", "space_group": "P2_13", "property": "optical response and colour of a metal", "method": {"name": "r²SCAN+rVV10", "program": "dft", "known_error": "In our tests on 21 metals, its reflectance near 633 nm missed the measured one by 4 percentage points in the median, but by 19 to 28 in copper, TiN and AuAl₂, and in an earlier test by 38 in VN."}, "notes": ["The spectrum is that of independent particles, without local fields or spin–orbit coupling. The free electrons' damping isn't calculated, but taken as 0.1 eV. The transitions between bands are smeared by 0.1 eV, and their lifetimes, which would smooth peaks and dips, are left out.", "A reflectance is a flat surface's at normal incidence, and the colour is that of its mirror reflection in daylight. They and ε are means over polarisations. The film is free-standing and has that mean ε, and the sunlight is AM1.5G. The sphere is far smaller than the wavelength, and a value for a range is a mean over photon energy.", "r²SCAN+rVV10 puts the filled d bands of Au too high, so any transitions from them begin too low, in a true metal by some tenths of an eV.", "The lowest plasmon is taken as the first energy at which ε₁ rises through zero with an ε₂ under 2, or under 5 if that zero is sharp. The strongest peak of energy loss can lie far higher. Over 8 eV ε₁ often grazes zero, so the plasmon can be many eV wide, and another zero could have counted. Its energy hasn't been tested against measurement."], "caution": "The crystal's structure or ground state is in some doubt; see the notes after the results.", "structure": {"cell": {"a": 6.768}, "sites": [["Au", "4a", 0.259, 0.259, 0.259], ["Sn", "4a", 0.8714, 0.8714, 0.8714], ["Te", "4a", 0.6219, 0.6219, 0.6219]], "relaxed_in": "r²SCAN+rVV10", "starting_structure": "a guess, made by putting other elements into another crystal's structure, and relaxing or resizing it with learned potentials"}, "values": {"unscreened_plasma_energy_of_free_electrons_eV": 3.08, "lowest_plasmon_eV": 14.77, "interband_onset_eV": null, "reflectance_percent": {"450 nm": 57, "550 nm": 58, "633 nm": 55, "650 nm": 54}, "permittivity_at_633_nm": {"ε1": 7.9, "ε2": 27}, "interband_ε2": {"0.5 eV": 69, "0.75 eV": 61, "1 eV": 22, "1.25 eV": 21, "1.5 eV": 27, "2 eV": 28, "3 eV": 21, "5 eV": 5.9}, "colour_CIELAB": {"L*": 80, "a*": -1, "b*": 0, "C*": 1}, "sunlight_absorbed_by_an_opaque_piece_percent": 42, "daylight_through_a_10_nm_film_percent": 16, "absorption_of_a_small_sphere_in_water_um2_per_um3": {"400 to 700 nm": 11, "700 to 1350 nm": 4.9}, "mean_interband_ε2_from_800_to_2500_nm": 38}, "ground_state": {"method": "r²SCAN+rVV10", "program": "dft", "energy_above_hull_meV_per_atom": 0, "magnetic_order": "none"}, "notes_on_the_results": {"notes": ["The mean ε₁ first rises through zero at 0.34 eV, but with an ε₂ of 77 that is too damped to count as a plasmon. The lowest zero that is sharp, or has little loss, is the plasmon at 14.77 eV.", "Up to 8 eV, the mean ε₂ of the transitions between bands has local peaks of 71 at 0.6 eV and 29 at 2.1 eV. It is already over 1 at 0.3 eV, the lowest energy that is looked at, so no onset is given. A clear window, in which it stays under 1 just above the plasmon, is looked for only where the plasmon lies under 5 eV.", "Between 0.5 and 5 eV, a small sphere of it in water absorbs with its most prominent peak at 1.08 eV, where its cross-section for each volume is 5.5 μm² per μm³ and ε is 0.90 + 20i. By 5 eV that cross-section has risen further, to 90. The sphere's plasmon needs ε₁ near −3.5 and a small ε₂.", "The remaining notes are on the crystal's structure and ground state.", "Learned potentials relaxed some other structures of this formula and put them higher, and DFT didn't calculate them, so one may still be lower."]}, "run_times": {"this_property": ["r²SCAN+rVV10 single point with independent-particle optics (12 atoms, 250 k-points, 186 bands, k·p interpolation between the k-points): 2.2 min on 4 vCPUs (Intel Xeon)."]}}